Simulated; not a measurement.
{"formula": "La6Al2GeS14", "space_group": "P3", "property": "piezoelectric response", "method": {"name": "r²SCAN, from the Berry phases and stresses of strained cells, the Born charges and the vibrations at Γ, at 0 K", "program": "dft", "known_error": "In our tests of r²SCAN on three crystals like wurtzite, d₃₃ was 2 to 20% from the measured one, and a soft crystal's coefficients, or those whose electrons' and atoms' parts largely cancel, can be much further off."}, "notes": ["The coefficients are the independent ones of one domain, in Voigt's notation, with x along a and y in the plane of a and b. e is for a held strain, and d for a free crystal. Both change sign in the inverted crystal.", "The remaining notes are on the crystal's structure and ground state.", "The gap in r²SCAN is typically 20 to 30% too narrow, by our tests."], "values": {"largest_longitudinal_e_C_per_m2": 0.47, "largest_longitudinal_d_pC_per_N": 13.9, "largest_shear_d_pC_per_N": 17.5, "size_of_hydrostatic_d_pC_per_N": 0.0, "largest_longitudinal_g_mV_m_per_N": 78.0, "largest_thickness_coupling_k2_percent": 1.7, "largest_shear_thickness_coupling_k2_percent": 3.8, "largest_clamped_film_e31f_C_per_m2": 0.69, "largest_harvesting_figure_GPa": 2.9, "e_C_per_m2": {"e11": -0.04, "e14": -0.03, "e15": -0.16, "e22": -0.03, "e31": -0.42, "e33": 0.47}, "d_pC_per_N": {"d11": -0.4, "d14": -0.8, "d15": -4.9, "d22": -0.6, "d31": -7.0, "d33": 13.9}, "elastic_constants_GPa": {"C11": 111, "C12": 39.5, "C13": 44.6, "C33": 78.3, "C44": 33.7, "C14": 2.1, "C15": 2.1}}, "structure": {"cell": {"a": 10.289, "c": 5.936}, "sites": [["La", "3d", 0.102, 0.2993, 0], ["La", "3d", 0.4598, 0.4321, 0.5129], ["Al", "1a", 0, 0, 0.586], ["Al", "1b", "1/3", "2/3", 0.7409], ["Ge", "1c", "2/3", "1/3", 0.0893], ["S", "1a", 0, 0, 0.2146], ["S", "1c", "2/3", "1/3", 0.7216], ["S", "3d", 0.1026, 0.5805, 0.9676], ["S", "3d", 0.1825, 0.4351, 0.512], ["S", "3d", 0.231, 0.1462, 0.7311], ["S", "3d", 0.4407, 0.1857, 0.2361]], "relaxed_in": "r²SCAN", "starting_structure": "a guess, made by putting other elements into another crystal's structure, and relaxing or resizing it with learned potentials"}, "ground_state": {"method": "r²SCAN", "program": "dft", "energy_above_hull_meV_per_atom": 1, "magnetic_order": "none"}, "notes_on_the_results": {"notes": ["The longitudinal e is largest in size along c, at +0.47 C/m². Of that, +0.17 comes from the electrons with the atoms held, and +0.30 from the atoms' shifts, to which the vibration at 99 cm⁻¹ (51% La and 41% S, by kinetic energy) gives +0.25.", "A plate's most nearly longitudinal thickness vibration has a coupling k² of up to 1.7%, with the plate's normal along c. Along it, the static permittivity with the cell held is 18.8, and the stiffness against stretching is 78 GPa. A shear thickness vibration's k² is up to 3.8%, with the normal along (x, y, z) = (0.00, 0.53, 0.85). Its motion is along (x, y, z) = (0.10, 0.76, −0.64), with an e of 0.39 C/m² in size and a stiffness at zero field of 24.3 GPa. The static permittivity along that normal is 17.9.", "In a film that its substrate holds in the plane, the transverse coefficient e₃₁,f, which is the charge on its faces for a stretch in the plane, is up to 0.69 C/m² in size, with the film's normal along (x, y, z) = (0.00, −0.10, 1.00). With that normal, e₃₁,f is −0.69 C/m² for a stretch along (x, y, z) = (1.00, −0.02, 0.00), against −0.66 for one across that. Of the −0.69, −0.16 comes from the electrons with the atoms held, and −0.53 from the atoms' shifts, to which the vibration at 54 cm⁻¹ (83% La and 16% S, by kinetic energy) gives −0.36. The harvesting figure e₃₁,f²/ε is up to 2.9 GPa, with the normal along (x, y, z) = (0.00, −0.10, 1.00), where the film's relative permittivity is 19.1.", "In size, the largest longitudinal d is 13.9 pC/N, along c. The largest voltage coefficient g of a plate with electrodes on its faces, which is d over the free crystal's permittivity, both along its normal, is 78.0 mV m/N, along c. The largest shear coefficient of any cut is 17.5 pC/N in size, with the field along (x, y, z) = (−0.39, −0.39, 0.83), and the shear in a plane that contains the field. The hydrostatic coefficient, which is the polarisation that an equal pressure on all sides gives, is 0.0 pC/N in size. For a field along the polar axis, in whichever sense gives the larger result, the least of the three principal strain coefficients is −7.0 pC/N."]}, "run_times": {"this_property": ["r²SCAN DFPT Γ-point phonons, permittivity and Born charges with their ground state (23 atoms, 36 k-points, further k-points of its own for the field's response): 1.8 min on 16 vCPUs (AMD EPYC).", "r²SCAN single point with Berry-phase polarisation (23 atoms, 45 k-points): 27 s on 4 vCPUs (AMD EPYC).", "r²SCAN single point with Berry-phase polarisation, 4 runs (23 atoms, 45 k-points): 12 to 19 s each on 16 vCPUs (AMD EPYC), summing to 63 s.", "Together these used 47 vCPU-minutes."]}}